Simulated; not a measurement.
{"formula": "Sc4InC2Sb", "space_group": "P-6m2", "property": "orbital make-up of the electronic states", "method": {"name": "r²SCAN, with Löwdin's projections of the states", "program": "our DFT code", "known_error": "In our tests on 61 crystals, our DFT code and VASP agreed within 0.05 eV on a centre and 1 point on a share nine times in ten, but another choice of orbitals often changes a share by 10 to 60% of itself, and typically moves a centre by 0.1 eV, or by 0.3 for an early metal's d and 0.7 for a metal's p."}, "notes": ["Our DFT code projects the states on free atoms' orbitals, made orthogonal by Löwdin's method, and our own script averages over energy, so counts and shares are approximate.", "A shell's centre is the mean energy of the middle 80% of its filled states, over all its element's atoms, and its marks are the means around their 10% and 90% points. Its count includes its share of the bonds, so a formally empty shell has one too.", "Energies are from the Fermi level, and states are counted down to −17 eV. A shell may have gaps between its marks, so its centre is a mean and needn't be a level. Weight in a distant band can pull a mark far out, and the centre too.", "Densities of states are of both spins, and are converged to about 5%, except beside narrow peaks and in dips. Those at the Fermi level are averaged over about 0.1 eV, so beside a steep edge they take in its tail.", "The rest of the states lies in shells that aren't named, such as most elements' outer s, or in no orbital, as between the atoms. Most metals' empty p shells aren't projected on, so their neighbours' counts and shares take in part of that weight.", "The d shell of Sc is wide enough to take in part of the neighbours' states, so its weight in the filled states and at the Fermi level can be too high.", "These states are calculated without spin–orbit coupling, which would split In 5p and Sb 5p."], "values": {"filled_shells": {"Sc 3d": {"electrons_per_atom": 1.7, "centre_eV": null, "lower_mark_eV": null, "upper_mark_eV": -0.6}, "In 5s": {"electrons_per_atom": 1.3, "centre_eV": -4.97, "lower_mark_eV": -7.4, "upper_mark_eV": -2.0}, "In 5p": {"electrons_per_atom": 2.4, "centre_eV": -1.91, "lower_mark_eV": null, "upper_mark_eV": -0.4}, "C 2p": {"electrons_per_atom": 3.5, "centre_eV": -2.19, "lower_mark_eV": -3.4, "upper_mark_eV": -1.5}, "Sb 5s": {"electrons_per_atom": 1.7, "centre_eV": -9.64, "lower_mark_eV": -11.6, "upper_mark_eV": -5.6}, "Sb 5p": {"electrons_per_atom": 3.6, "centre_eV": -3.17, "lower_mark_eV": null, "upper_mark_eV": -1.1}}, "states_at_the_fermi_level_per_eV_per_atom": 0.3, "mean_states_per_eV_per_atom_in_ranges_from_the_fermi_level": {"−1.5 to 0 eV": 0.36, "−0.3 to 0 eV": 0.24, "0 to 0.3 eV": 0.37, "0 to 1.5 eV": 0.43}, "shares_at_the_fermi_level_percent": {"Sc 3d": 67, "Sb 5p": 13, "In 5p": 12, "In 5s": 2, "C 2p": 1, "Sb 5s": 1, "the rest": 5}, "states_at_the_fermi_level_per_eV_per_atom_of_its_element": {"Sc 3d": 0.4, "In 5s": 0.058, "In 5p": 0.29, "C 2p": 0.016, "Sb 5s": 0.013, "Sb 5p": 0.3}}, "structure": {"cell": {"a": 3.384, "c": 14.747}, "sites": [["Sc", "2g", 0, 0, 0.3372], ["Sc", "2h", "1/3", "2/3", 0.1731], ["In", "1a", 0, 0, 0], ["C", "2i", "2/3", "1/3", 0.2579], ["Sb", "1d", "1/3", "2/3", 0.5]], "relaxed_in": "r²SCAN", "starting_structure": "a calculated one from the Open Quantum Materials Database"}, "ground_state": {"method": "r²SCAN", "program": "our DFT code", "energy_above_hull_meV_per_atom": 12, "magnetic_order": "none"}, "notes_on_the_results": {"notes": ["Part of Sc 3d lies far down, among the s bands, which pull its lower mark down to −7.4 eV, and can pull its centre too, which comes out at −2.31 eV, so neither is given as a value.", "Part of In 5p lies far down, among the s bands, which pull its lower mark down to −5.9 eV, so that isn't given as a value.", "Part of Sb 5p lies far down, among the s bands, which pull its lower mark down to −6.0 eV, so that isn't given as a value.", "Within 1.5 eV of the Fermi level the density of states, per eV and atom and averaged over about 0.1 eV, is highest (1.35) at the lower end of that range. Within 1.5 eV of the Fermi level it is lowest (0.23) at −0.15 eV."]}, "run_times": {"this_property": ["Our DFT code, r²SCAN single point with density of states (8 atoms, 432 k-points, 2,420-point k-mesh for the density of states): 51 s on 4 vCPUs (AMD EPYC)."]}}